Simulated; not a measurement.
{"formula": "Sc6CO2N2", "space_group": "C2/m", "property": "band gap", "method": {"name": "HSE06, without phonons or spin–orbit coupling", "program": "dft", "known_error": "In our tests HSE06 closed several narrow gaps, of up to 0.3 eV, and an optical one of 0.75 eV. A zero can also be false where the real crystal has a lower symmetry."}, "notes": ["The calculation keeps the crystal's symmetry, so it could miss a gap that needs orbitals or charges to order, or atoms to pair."], "structure": {"cell": {"a": 5.544, "b": 9.63, "c": 5.532, "beta": 109.49}, "sites": [["Sc", "4i", 0.2477, 0, 0.7646], ["Sc", "8j", 0.2404, 0.1721, 0.2389], ["C", "2a", 0, 0, 0], ["O", "4h", 0, 0.1667, 0.5], ["N", "4g", 0, 0.333, 0]], "relaxed_in": "r²SCAN", "starting_structure": "a calculated one from the Alexandria database"}, "values": {"band_gap_eV": 0.0}, "ground_state": {"method": "r²SCAN", "program": "dft", "energy_above_hull_meV_per_atom": 13, "band_gap_eV": 0.0, "magnetic_order": "none"}, "run_times": {"this_property": ["HSE06 single point with band energies (11 atoms, 5×5×5 k-mesh, bands at 9 k-points): 2.5 min on 16 vCPUs (AMD EPYC)."]}}